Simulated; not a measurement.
{"material": "K₀.₅Ag₀.₅Ta₀.₅Nb₀.₅O₃/KNbO₃ on KNbO₃(001)", "family": "junctions of perovskite oxides", "design": {"substrate": "KNbO3", "face": "001", "first": "K0.5Ag0.5Ta0.5Nb0.5O3", "second": "KNbO3"}, "junction": "K₀.₅Ag₀.₅Ta₀.₅Nb₀.₅O₃/KNbO₃ on KNbO₃(001)", "structure": "perovskite", "substrate": "KNbO₃", "face": "(001)", "method": {"program": "dft", "version": "0.2.0 for most permittivities and relaxations of superlattices", "settings": "PAW at 520 eV. Each layer is relaxed in r²SCAN as a strained bulk crystal. Its band edges are those of a dielectric-dependent hybrid, which is PBE0 with its share of exact exchange set once to the inverse of the layer's electronic permittivity in r²SCAN. r²SCAN adds the shifts from a finer k-mesh and from spin–orbit coupling. The potentials at the atoms of an r²SCAN superlattice line up the two layers, whose middles are held while the interfaces relax, and the barriers are the mean of its two interfaces'."}, "check_against_measurements": {"summary": "The barrier for holes was compared with five measured junctions (Schafranek et al., 2011; Treske et al., 2015; Baniecki et al., 2017; Kim et al., 2019; Hoffmann et al., 2026), which are too few for a verdict. Two of the five are photoemission values that their authors think 0.3 and 0.4 eV too small, and two more junctions were left out since laboratories disagree. Its mean error was 0.58 eV in a value, more than the measured values' mean size of 0.34 eV, and 0.43 eV in a change between two junctions, which beats predicting no change (0.73 eV) only through one of the five. Two barriers calculated as 1.1 eV were measured as 0.16 and 0.30 eV, and one calculated as −0.54 eV as 0.15 eV. HSE06, which hadn't been chosen beforehand, did better on the same five, with 0.37 eV in a value and 0.16 eV in a change. The barrier for electrons did worse than predicting no change, with a mean error of 1.2 eV on six junctions, whose values were derived from valence offsets and gaps, or from tunnelling fits that their authors call underestimates (Kim et al., 2017 and 2019; Cho et al., 2021). Alloys and the gaps are unchecked.", "properties": {"barrier for holes": {"bar": "missed, with too few cases, an error in a change of 0.43 eV, against a bar of 0.35 and 0.73 for predicting no change, and an error in a value of 0.58 eV, against a bar of 0.17", "least_change_taken_as_resolved": "0.75 eV"}}, "failed": {"barrier for electrons": "an error in a change of 0.83 eV, against a bar of 0.13 and 0.27 for predicting no change"}}, "warnings": "An alloy is one small ordered cell, the interfaces are undoped, and the atoms don't vibrate. Whether a layer could be grown, or would relax its strain, separate or take another structure, is untested. Each bulk layer keeps a centre of inversion, so a ferroelectric is calculated unpolarised. The superlattice's free planes can polarise. In five junctions with a titanate, barring their moves in the plane changed the r²SCAN line-up by up to 0.05 eV. Relaxed in the DFT code's r²SCAN, eleven alloys' lattice constants lay from 0.1% below to 0.8% above the interpolated ones, so an alloy's strains can be out by that much. Two B cations in equal amounts are in rock-salt order, whose gap may be far from a random alloy's. The layers share an AO plane at one interface and a BO₂ plane at the other, and the barriers are the mean of the two. Those planes leave no charge even where the cations' valences differ, so any electron gas is left out.", "definitions": "The barrier for electrons is the second layer's conduction edge less the first's, and that for holes is the first's valence edge less the second's. Of the four methods, the last is the result, and the only one that the check against measurements speaks of. The substrate only sets the lattice in the plane. Strain is positive under tension, against a lattice that in an alloy is interpolated linearly between calculated ones.", "barriers_from_the_first_layer_into_the_second_eV": {"r²SCAN": {"electrons": -0.362, "holes": 0.152}, "HSE06": {"electrons": -0.409, "holes": 0.155}, "dielectric-dependent hybrid": {"electrons": -0.401, "holes": 0.154}, "that hybrid with spin–orbit coupling": {"electrons": -0.37, "holes": 0.159}}, "calculated_alignment": "staggered (type II)", "layers": [{"material": "K₀.₅Ag₀.₅Ta₀.₅Nb₀.₅O₃", "is_an_ordered_model_of_an_alloy": true, "strains_along_the_cell_vectors_in_the_plane_percent": [0.91, 0.91], "principal_strains_in_the_plane_percent": [0.91, 0.91], "strain_along_the_growth_percent": 0.17, "mean_bonds_A": {"Ta–O": 1.992, "Nb–O": 1.995}, "mean_B_O_B_angles_degrees": {"in the plane": 180.0, "across the plane": 180.0}, "electronic_permittivity_r2scan": 5.76, "share_of_exact_exchange": 0.174, "orbitals_of_the_edges_r2scan": {"valence": {"O 2p": 0.838, "Ag 4d": 0.161}, "conduction": {"Ta 5d": 0.423, "Nb 4d": 0.57}}, "gap_eV": {"r²SCAN": 2.157, "HSE06": 3.082, "dielectric-dependent hybrid": 3.181, "that hybrid with spin–orbit coupling": 3.1}, "structure_before_relaxing_A": {"symbols": ["O", "O", "O", "O", "O", "O", "O", "O", "O", "O", "O", "O", "Ta", "Nb", "Nb", "Ta", "K", "Ag", "K", "Ag"], "cell": [[5.652, 0.0, 0.0], [0.0, 5.652, 0.0], [0.0, 0.0, 7.878038]], "positions": [[1.2717, 1.5543, -0.196951], [4.0977, 1.2717, 0.196951], [1.5543, 4.3803, -0.196951], [4.3803, 4.0977, 0.196951], [0.2826, 0.0, 1.969509], [2.5434, 2.826, 1.969509], [1.2717, 1.5543, 4.13597], [4.0977, 1.2717, 3.742068], [1.5543, 4.3803, 4.13597], [4.3803, 4.0977, 3.742068], [-0.2826, 0.0, 5.908528], [3.1086, 2.826, 5.908528], [0.0, 0.0, 0.0], [2.826, 2.826, 0.0], [0.0, 0.0, 3.939019], [2.826, 2.826, 3.939019], [2.826, 0.0, 1.969509], [0.0, 2.826, 1.969509], [2.826, 0.0, 5.908528], [0.0, 2.826, 5.908528]]}, "structure_after_relaxing_A": {"symbols": ["O", "O", "O", "O", "O", "O", "O", "O", "O", "O", "O", "O", "Ta", "Nb", "Nb", "Ta", "K", "Ag", "K", "Ag"], "cell": [[5.652, 0.0, 0.0], [0.0, 5.652, 0.0], [-8.2e-05, -0.000135, 7.934393]], "positions": [[1.411523, 1.411497, 7.934737], [4.240696, 1.411876, -0.000553], [1.411222, 4.239989, 7.934945], [4.240395, 4.240368, -0.000345], [-0.000468, 5e-05, 1.983516], [2.826526, 2.825921, 1.983699], [1.414556, 1.414174, 3.966816], [4.238009, 1.414789, 3.96775], [1.413908, 4.237076, 3.966643], [4.237362, 4.237691, 3.967576], [5.652385, -0.000185, 5.950877], [2.825392, 2.825944, 5.950694], [0.0, 0.0, -0.0], [2.826, 2.826, -0.0], [-4.1e-05, -6.7e-05, 3.967196], [2.825959, 2.825933, 3.967196], [2.825765, 0.000461, 1.983293], [0.0005, 2.825987, 1.983556], [2.826153, -0.000595, 5.9511], [-0.000582, 2.825878, 5.950836]]}}, {"material": "KNbO₃", "is_an_ordered_model_of_an_alloy": false, "strains_along_the_cell_vectors_in_the_plane_percent": [0.0, 0.0], "principal_strains_in_the_plane_percent": [0.0, 0.0], "strain_along_the_growth_percent": 0.0, "mean_bonds_A": {"Nb–O": 1.998}, "mean_B_O_B_angles_degrees": {"in the plane": 180.0, "across the plane": 180.0}, "electronic_permittivity_r2scan": 5.73, "share_of_exact_exchange": 0.174, "orbitals_of_the_edges_r2scan": {"valence": {"O 2p": 1.0}, "conduction": {"Nb 4d": 1.0}}, "gap_eV": {"r²SCAN": 1.947, "HSE06": 2.828, "dielectric-dependent hybrid": 2.934, "that hybrid with spin–orbit coupling": 2.889}, "structure_before_relaxing_A": {"symbols": ["O", "O", "O", "O", "O", "O", "O", "O", "O", "O", "O", "O", "Nb", "Nb", "Nb", "Nb", "K", "K", "K", "K"], "cell": [[5.652, 0.0, 0.0], [0.0, 5.652, 0.0], [0.0, 0.0, 7.992]], "positions": [[1.2717, 1.5543, -0.199828], [4.0977, 1.2717, 0.199828], [1.5543, 4.3803, -0.199828], [4.3803, 4.0977, 0.199828], [0.28256, 0.0, 1.998], [2.54344, 2.826, 1.998], [1.2717, 1.5543, 4.195828], [4.0977, 1.2717, 3.796172], [1.5543, 4.3803, 4.195828], [4.3803, 4.0977, 3.796172], [-0.28256, 0.0, 5.994], [3.10856, 2.826, 5.994], [0.0, 0.0, 0.0], [2.826, 2.826, 0.0], [0.0, 0.0, 3.996], [2.826, 2.826, 3.996], [2.826, 0.0, 1.998], [0.0, 2.826, 1.998], [2.826, 0.0, 5.994], [0.0, 2.826, 5.994]]}, "structure_after_relaxing_A": {"symbols": ["O", "O", "O", "O", "O", "O", "O", "O", "O", "O", "O", "O", "Nb", "Nb", "Nb", "Nb", "K", "K", "K", "K"], "cell": [[5.652, 0.0, 0.0], [0.0, 5.652, 0.0], [0.0, 0.0, 7.992261]], "positions": [[1.413109, 1.412932, 7.992041], [4.239109, 1.413068, 0.00022], [1.412891, 4.238932, 7.992041], [4.238891, 4.239068, 0.00022], [-0.000508, -0.000347, 1.998065], [2.826508, 2.825653, 1.998065], [1.413109, 1.412932, 3.99635], [4.239109, 1.413068, 3.99591], [1.412891, 4.238932, 3.99635], [4.238891, 4.239068, 3.99591], [5.652508, 0.000347, 5.994196], [2.825492, 2.826347, 5.994196], [0.0, -0.0, 0.0], [2.826, 2.826, 0.0], [0.0, -0.0, 3.99613], [2.826, 2.826, 3.99613], [2.825328, -0.000307, 1.998065], [0.000672, 2.825693, 1.998065], [2.826672, 0.000307, 5.994196], [-0.000672, 2.826307, 5.994196]]}}], "superlattice": {"thicknesses_A": {"K₀.₅Ag₀.₅Ta₀.₅Nb₀.₅O₃": 21.8, "KNbO₃": 26.0}, "atoms_held": [1, 3, 6, 8, 11, 14, 17, 20, 23, 26, 29, 31, 34, 36, 39, 42, 45, 48, 51, 53, 56, 59, 63, 66, 70, 73, 76, 79, 82, 85, 89, 92, 95, 98, 102, 105, 108, 111, 115, 118], "structure_before_relaxing_A": {"symbols": ["O", "O", "O", "O", "O", "O", "O", "O", "O", "O", "O", "O", "O", "O", "O", "O", "O", "O", "O", "O", "O", "O", "O", "O", "O", "O", "O", "O", "O", "O", "O", "O", "O", "Ta", "Ta", "Ta", "Nb", "Nb", "Nb", "Nb", "Nb", "Ta", "Ta", "Ta", "K", "K", "K", "Ag", "Ag", "Ag", "K", "K", "Ag", "Ag", "Ag", "O", "O", "O", "O", "O", "O", "O", "O", "O", "O", "O", "O", "O", "O", "O", "O", "O", "O", "O", "O", "O", "O", "O", "O", "O", "O", "O", "O", "O", "O", "O", "O", "O", "O", "O", "O", "O", "O", "O", "Nb", "Nb", "Nb", "Nb", "Nb", "Nb", "Nb", "Nb", "Nb", "Nb", "Nb", "Nb", "Nb", "K", "K", "K", "K", "K", "K", "K", "K", "K", "K", "K", "K", "K"], "cell": [[5.652, 0.0, 0.0], [0.0, 5.652, 0.0], [-0.000226, -0.000371, 47.794429]], "positions": [[1.411605, 1.411632, 0.000344], [1.411523, 1.411497, 7.934737], [1.411441, 1.411362, 15.86913], [4.240614, 1.411741, 7.93384], [4.240532, 1.411606, 15.868233], [1.411304, 4.240124, 0.000552], [1.411222, 4.239989, 7.934945], [1.41114, 4.239854, 15.869338], [4.240313, 4.240233, 7.934048], [4.240231, 4.240098, 15.868441], [5.651532, 5e-05, 1.983516], [5.65145, 5.651915, 9.917909], [5.651368, 5.65178, 17.852302], [2.826526, 2.825921, 1.983699], [2.826444, 2.825786, 9.918092], [2.826362, 2.825651, 17.852485], [1.414556, 1.414174, 3.966816], [1.414474, 1.414039, 11.901209], [1.414392, 1.413904, 19.835602], [4.238009, 1.414789, 3.96775], [4.237927, 1.414654, 11.902143], [4.237845, 1.414519, 19.836536], [1.413908, 4.237076, 3.966643], [1.413826, 4.236941, 11.901036], [1.413744, 4.236806, 19.835429], [4.237362, 4.237691, 3.967576], [4.23728, 4.237556, 11.901969], [4.237198, 4.237421, 19.836362], [0.000385, 5.651815, 5.950877], [0.000303, 5.65168, 13.88527], [2.825392, 2.825944, 5.950694], [2.82531, 2.825809, 13.885087], [2.825228, 2.825674, 21.81948], [0.0, -0.0, 0.0], [5.651918, 5.651865, 7.934393], [5.651836, 5.65173, 15.868786], [2.825918, 2.825865, 7.934393], [2.825836, 2.82573, 15.868786], [5.651959, 5.651933, 3.967196], [5.651877, 5.651798, 11.901589], [5.651795, 5.651663, 19.835982], [2.825959, 2.825933, 3.967196], [2.825877, 2.825798, 11.901589], [2.825795, 2.825663, 19.835982], [2.825765, 0.000461, 1.983293], [2.825683, 0.000326, 9.917686], [2.825601, 0.000191, 17.852079], [0.0005, 2.825987, 1.983556], [0.000418, 2.825852, 9.917949], [0.000336, 2.825717, 17.852342], [2.826153, 5.651405, 5.9511], [2.826071, 5.65127, 13.885493], [5.651418, 2.825878, 5.950836], [5.651336, 2.825743, 13.885229], [5.651254, 2.825608, 21.819622], [1.412884, 1.412561, 23.817426], [1.412884, 1.412561, 31.809687], [1.412884, 1.412561, 39.801948], [4.238884, 1.412697, 23.817866], [4.238884, 1.412697, 31.810127], [4.238884, 1.412697, 39.802388], [4.239109, 1.413068, 0.00022], [1.412666, 4.238561, 23.817426], [1.412666, 4.238561, 31.809687], [1.412666, 4.238561, 39.801948], [4.238666, 4.238697, 23.817866], [4.238666, 4.238697, 31.810127], [4.238666, 4.238697, 39.802388], [4.238891, 4.239068, 0.00022], [5.651266, 5.651282, 25.815711], [5.651266, 5.651282, 33.807972], [5.651266, 5.651282, 41.800233], [2.826283, 2.825282, 25.815711], [2.826283, 2.825282, 33.807972], [2.826283, 2.825282, 41.800233], [1.412884, 1.412561, 27.813996], [1.412884, 1.412561, 35.806257], [1.412884, 1.412561, 43.798518], [4.238884, 1.412697, 27.813556], [4.238884, 1.412697, 35.805817], [4.238884, 1.412697, 43.798078], [1.412666, 4.238561, 27.813996], [1.412666, 4.238561, 35.806257], [1.412666, 4.238561, 43.798518], [4.238666, 4.238697, 27.813556], [4.238666, 4.238697, 35.805817], [4.238666, 4.238697, 43.798078], [0.000283, -2.4e-05, 21.819581], [0.000283, -2.4e-05, 29.811842], [0.000283, -2.4e-05, 37.804103], [0.000283, -2.4e-05, 45.796364], [2.825267, 2.825976, 29.811842], [2.825267, 2.825976, 37.804103], [2.825267, 2.825976, 45.796364], [5.651774, 5.651629, 23.817646], [5.651775, 5.651629, 31.809907], [5.651774, 5.651629, 39.802168], [2.825774, 2.825629, 23.817646], [2.825774, 2.825629, 31.809907], [2.825775, 2.825629, 39.802168], [2.826, 2.826, 0.0], [5.651774, 5.651629, 27.813776], [5.651774, 5.651629, 35.806037], [5.651774, 5.651629, 43.798298], [2.825774, 2.825629, 27.813776], [2.825774, 2.825629, 35.806037], [2.825774, 2.825629, 43.798298], [2.825103, 5.651322, 25.815711], [2.825103, 5.651322, 33.807972], [2.825103, 5.651322, 41.800233], [0.000446, 2.825322, 25.815711], [0.000446, 2.825322, 33.807972], [0.000446, 2.825322, 41.800233], [2.826447, -6.4e-05, 21.819581], [2.826447, -6.4e-05, 29.811842], [2.826447, -6.4e-05, 37.804103], [2.826447, -6.4e-05, 45.796364], [5.651102, 2.825936, 29.811842], [5.651102, 2.825936, 37.804103], [5.651102, 2.825936, 45.796364]]}, "structure_after_relaxing_A": {"symbols": ["O", "O", "O", "O", "O", "O", "O", "O", "O", "O", "O", "O", "O", "O", "O", "O", "O", "O", "O", "O", "O", "O", "O", "O", "O", "O", "O", "O", "O", "O", "O", "O", "O", "Ta", "Ta", "Ta", "Nb", "Nb", "Nb", "Nb", "Nb", "Ta", "Ta", "Ta", "K", "K", "K", "Ag", "Ag", "Ag", "K", "K", "Ag", "Ag", "Ag", "O", "O", "O", "O", "O", "O", "O", "O", "O", "O", "O", "O", "O", "O", "O", "O", "O", "O", "O", "O", "O", "O", "O", "O", "O", "O", "O", "O", "O", "O", "O", "O", "O", "O", "O", "O", "O", "O", "O", "Nb", "Nb", "Nb", "Nb", "Nb", "Nb", "Nb", "Nb", "Nb", "Nb", "Nb", "Nb", "Nb", "K", "K", "K", "K", "K", "K", "K", "K", "K", "K", "K", "K", "K"], "cell": [[5.652, 0.0, 0.0], [0.0, 5.652, 0.0], [-0.000226, -0.000371, 47.794429]], "positions": [[1.411763, 1.411588, -0.003718], [1.411523, 1.411497, 7.934737], [1.41177, 1.411231, 15.870277], [4.240614, 1.411741, 7.93384], [4.240342, 1.411477, 15.870034], [1.411462, 4.240168, -0.00351], [1.411222, 4.239989, 7.934945], [1.411469, 4.239985, 15.870485], [4.240313, 4.240233, 7.934048], [4.240041, 4.240227, 15.870242], [5.652516, 5e-05, 1.981485], [5.65145, 5.651915, 9.917909], [5.652115, 5.65178, 17.854694], [2.825339, 2.825921, 1.983082], [2.826444, 2.825786, 9.918092], [2.825866, 2.825651, 17.856042], [1.414649, 1.413854, 3.966827], [1.414474, 1.414039, 11.901209], [1.414801, 1.413564, 19.840924], [4.237899, 1.41449, 3.966525], [4.237927, 1.414654, 11.902143], [4.237918, 1.41418, 19.8404], [1.414001, 4.237396, 3.966654], [1.413826, 4.236941, 11.901036], [1.414153, 4.237146, 19.840751], [4.237252, 4.23799, 3.966351], [4.23728, 4.237556, 11.901969], [4.237271, 4.23776, 19.840226], [9.4e-05, 5.651815, 5.950254], [0.000303, 5.65168, 13.88527], [2.825685, 2.825944, 5.950008], [2.82531, 2.825809, 13.885087], [2.826676, 2.825674, 21.825309], [0.001153, 0.0, -0.00067], [5.651918, 5.651865, 7.934393], [5.651933, 5.65173, 15.870499], [2.825918, 2.825865, 7.934393], [2.825846, 2.82573, 15.870829], [5.651977, 5.651933, 3.966363], [5.651877, 5.651798, 11.901589], [5.652004, 5.651663, 19.840722], [2.825907, 2.825933, 3.966573], [2.825877, 2.825798, 11.901589], [2.826088, 2.825663, 19.841468], [2.826197, 0.000461, 1.979966], [2.825683, 0.000326, 9.917686], [2.825943, 0.000191, 17.855892], [0.000137, 2.825987, 1.990893], [0.000418, 2.825852, 9.917949], [0.000232, 2.825717, 17.854098], [2.825923, 5.651405, 5.950045], [2.826071, 5.65127, 13.885493], [5.651578, 2.825878, 5.953006], [5.651336, 2.825743, 13.885229], [5.651971, 2.825608, 21.816459], [1.412976, 1.41259, 23.813061], [1.412884, 1.412561, 31.809687], [1.412981, 1.412523, 39.802039], [4.239322, 1.412759, 23.814113], [4.238884, 1.412697, 31.810127], [4.239029, 1.412657, 39.802479], [4.240067, 1.411673, -0.002522], [1.412758, 4.238532, 23.813061], [1.412666, 4.238561, 31.809687], [1.412763, 4.238599, 39.802039], [4.239104, 4.238635, 23.814113], [4.238666, 4.238697, 31.810127], [4.238811, 4.238737, 39.802479], [4.239849, 4.240463, -0.002522], [5.652787, 5.651282, 25.811606], [5.651266, 5.651282, 33.807972], [5.652874, 5.651282, 41.801028], [2.825197, 2.825282, 25.810665], [2.826283, 2.825282, 33.807972], [2.825208, 2.825282, 41.800005], [1.413052, 1.412627, 27.81071], [1.412884, 1.412561, 35.806257], [1.413159, 1.412608, 43.798807], [4.239047, 1.41277, 27.809771], [4.238884, 1.412697, 35.805817], [4.239191, 1.412764, 43.797356], [1.412834, 4.238495, 27.81071], [1.412666, 4.238561, 35.806257], [1.412941, 4.238514, 43.798807], [4.238829, 4.238624, 27.809771], [4.238666, 4.238697, 35.805817], [4.238973, 4.23863, 43.797356], [-0.000587, -2.4e-05, 21.825362], [-0.000629, -2.4e-05, 29.81002], [0.000283, -2.4e-05, 37.804103], [-0.001237, -2.4e-05, 45.797141], [2.826337, 2.825976, 29.809954], [2.825267, 2.825976, 37.804103], [2.82698, 2.825976, 45.795993], [5.652071, 5.651629, 23.812374], [5.651775, 5.651629, 31.809907], [5.652045, 5.651629, 39.802869], [2.826005, 2.825629, 23.811508], [2.825774, 2.825629, 31.809907], [2.825736, 2.825629, 39.802531], [2.827395, 2.826, 0.000117], [5.65194, 5.651629, 27.811039], [5.651774, 5.651629, 35.806037], [5.652038, 5.651629, 43.799454], [2.825925, 2.825629, 27.810873], [2.825774, 2.825629, 35.806037], [2.826081, 2.825629, 43.798441], [2.825967, 5.651322, 25.813288], [2.825103, 5.651322, 33.807972], [2.825997, 5.651322, 41.800045], [3e-06, 2.825322, 25.805827], [0.000446, 2.825322, 33.807972], [-1.8e-05, 2.825322, 41.800462], [2.826045, -6.4e-05, 21.832594], [2.825902, -6.4e-05, 29.810511], [2.826447, -6.4e-05, 37.804103], [2.82612, -6.4e-05, 45.79008], [5.65181, 2.825936, 29.810092], [5.651102, 2.825936, 37.804103], [5.652161, 2.825936, 45.797474]]}}, "run_times": ["r²SCAN relaxation of a strained layer in the DFT code, 4 runs (20 atoms): 16 to 65 s each on 16 vCPUs (AMD EPYC, Intel Xeon).", "r²SCAN bands and permittivity of a strained layer in the DFT code, 2 runs (20 atoms): 78 to 83 s each on 16 vCPUs (AMD EPYC, Intel Xeon).", "r²SCAN, HSE06, dielectric-dependent hybrid and spin–orbit levels of a strained layer in the DFT code, 2 runs (20 atoms): 92 to 129 s each on 16 vCPUs (AMD EPYC).", "r²SCAN relaxation of the superlattice (120 atoms): 137 s on 16 vCPUs (AMD EPYC)."]}